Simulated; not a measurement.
{"formula": "Mo9Se11", "space_group": "P6_3/m", "property": "relaxed structure and formation energy", "method": {"name": "r²SCAN", "program": "dft", "known_error": "On compounds other than oxides and halides in our tests, it missed measured formation enthalpies by 0.06 eV per atom and volumes by 1.6% on average. Its competing phases and elements may have used one too. Put on one zero, their energies agreed within 0.13 meV per atom in nine of ten, but about one magnetic run in fifty ended in another state."}, "notes": ["A learned potential took the relaxation's first steps, and DFT finished it. No distortion of lower symmetry was looked for, except any that an order of spins or orbitals brings, so the crystal may be unstable against one.", "The hull is built from a list of measured and predicted phases of these elements, in the same method. Most of those were relaxed by a learned potential and then loosely by DFT, which in a few left the potential's cell as it was.", "In our tests the cohesive energies of 22 transition metals missed by 0.4 eV per atom on average, and a compound carries its elements' errors in proportion.", "The states at the Fermi level are averaged over about 0.1 eV.", "A label such as Mo1 counts that element's sites, in the structure's order.", "The formation energy is relative to bcc Mo and trigonal Se."], "structure": {"cell": {"a": 9.559, "c": 12.192}, "sites": [["Mo", "6h", 0.1789, 0.5007, 0.25], ["Mo", "12i", 0.1646, 0.6467, 0.0615], ["Se", "4f", "1/3", "2/3", 0.6031], ["Se", "6h", 0.0099, 0.6414, 0.25], ["Se", "12i", 0.0389, 0.3368, 0.0783]], "relaxed_in": "r²SCAN", "before_relaxation": {"source": "a measured one from the Crystallography Open Database", "space_group": "P6_3/m", "cell": {"a": 9.42, "c": 12.123}, "sites": [["Mo", "6h", 0.1766, 0.4954, 0.25], ["Mo", "12i", 0.1589, 0.6444, 0.0608], ["Se", "4f", "1/3", "2/3", 0.6036], ["Se", "6h", 0.0032, 0.6361, 0.25], ["Se", "12i", 0.0393, 0.3307, 0.0778]]}}, "values": {"formation_energy_eV_per_atom": -0.566, "energy_above_hull_meV_per_atom": 52, "cohesive_energy_eV_per_atom": 4.49, "band_gap_eV": 0.0, "states_at_fermi_level_per_eV_per_atom": 0.45, "unenhanced_sommerfeld_coefficient_mJ_per_K2_per_mol_of_atoms": 1.05, "density_g_per_cm3": 5.96, "volume_Å3_per_atom": 24.12, "magnetic_order": "none", "dimensions_of_bonding": 3, "is_polar": false, "nearest_neighbours_Å": {"Mo–Se": 2.52}, "neighbours": {"Mo1": "4 Se (2 at 2.56, 1 at 2.57 and 1 at 2.59 Å) and 6 Mo (2 at 2.66, 2 at 2.73 and 2 at 2.80 Å)", "Mo2": "5 Se at 2.52 to 2.72 Å and 5 Mo (4 at 2.64 to 2.80 and 1 at 3.34 Å)", "Se1": "3 Mo at 2.52 Å", "Se2": "4 Mo (1 at 2.57, 1 at 2.59 and 2 at 2.72 Å)", "Se3": "4 Mo at 2.56 to 2.65 Å"}, "lowest_mixture_of_other_formulas": [{"formula": "MoSe2", "space_group": "R3m", "share_of_atoms": 0.825, "formation_energy_eV_per_atom": -0.749, "structure_is_from": "the Materials Project"}, {"formula": "Mo", "share_of_atoms": 0.175}], "energy_above_that_mixture_meV_per_atom": 52}, "measured": ["Measured at an unlisted temperature: a = 9.420 Å and c = 12.123 Å (Gougeon et al., Inorganic Chemistry, 2004; COD 4327371). The relaxed volume is 3.6% larger. In the measured cell, the relaxed fractional coordinates put every atom within 0.06 Å of its measured place.", "Measured: volume 23.29 Å³/atom (293 K, diffraction)."], "notes_on_the_results": {"notes": ["Through its 4 Se, Mo1 shares edges with 4 Mo, and corners with 4 Mo (Mo–Se–Mo 62 to 132°). Through its 5 Se, Mo2 shares edges with 5 Mo, and corners with 4 Mo (Mo–Se–Mo 115 to 132°).", "Another structure of this formula, one from the Materials Project in space group Cmcm, lies 8 meV per atom above the crystal.", "The relaxed crystal is itself among the listed phases, one from the Materials Project, and the Materials Project or the COD lists a sample in its space group.", "No lower state came from starting with parallel or opposed spins."]}, "run_times": {"relaxation_and_ground_state": ["The learned potential PET-MAD, first guess at the structure, which DFT may not use (40 atoms): 14 s on 4 vCPUs (AMD EPYC).", "r²SCAN single point, 12 runs: from 14 s (40 atoms, 48 k-points, light settings) to 4.7 min (80 atoms, 24 k-points, spin-polarised, light settings) on 16 vCPUs, summing to 12 min.", "r²SCAN relaxation (40 atoms, 48 k-points, 8 steps): 44 s on 16 vCPUs (AMD EPYC).", "r²SCAN single point with band energies (40 atoms, 4×4×4 k-mesh, bands at 64 k-points): 63 s on 16 vCPUs (AMD EPYC).", "Together these used 3.8 vCPU-hours."]}}